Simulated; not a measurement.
{"formula": "Ba2CaGa2P4", "space_group": "C2/m", "property": "dielectric response", "method": {"name": "r²SCAN perturbation theory for the field, and r²SCAN+rVV10 finite displacements for the vibrations, at 0 K", "program": "dft", "known_error": "In our tests against measurements, in r²SCAN, electronic permittivities of main-group and closed-shell compounds were typically 4% too high (65 crystals), and static ones under 20 were 4% off (85, mostly measured at room temperature)."}, "notes": ["In our tests on crystals that have gaps under 1.5 eV and no Pb or Bi, the electronic permittivity was up to 40% off.", "The indices and the reflectance, at normal incidence, hold well below the gap and above the vibrations, and the polarisability is by Clausius and Mossotti's relation. A single permittivity is a mean over directions, and the single index and the reflectance follow from the mean electronic permittivity. The principal indices are listed lowest first, and the birefringence is their spread.", "Tensors have x along a and y in the plane of a and b, and a Born tensor is that of the atom at its site's listed position, with a row for each direction of the field. An element's sites are numbered in the structure's order.", "The listed frequencies are harmonic, at Γ and transverse, with each degenerate set given once. Stability away from Γ wasn't calculated."], "caution": "Some of these results are doubtful; see the notes after them.", "values": {"static_permittivity": 18.9, "electronic_permittivity": 9.45, "ionic_permittivity": 9.49, "refractive_index": 3.07, "principal_refractive_indices": [2.89, 3.122, 3.199], "birefringence": 0.309, "reflectance_below_the_gap": 0.259, "electronic_polarisability_Å3_per_formula_unit": 39.2, "static_permittivity_tensor": [[19.2, 0, 1.8], [0, 20.2, 0], [1.8, 0, 17.5]], "electronic_permittivity_tensor": [[8.98, 0, 0.69], [0, 10.2, 0], [0.69, 0, 9.12]], "born_charges_e": [{"site": "Ba", "mean": 2.85, "tensor": [[2.4, 0, 0.36], [0, 2.78, 0], [0.32, 0, 3.38]]}, {"site": "Ca", "mean": 2.28, "tensor": [[3.04, 0, -0.53], [0, 2.25, 0], [-0.9, 0, 1.56]]}, {"site": "Ga", "mean": 2.24, "tensor": [[2.54, 0, 0.59], [0, 2.81, 0], [0.95, 0, 1.37]]}, {"site": "P1", "mean": -3.11, "tensor": [[-3.2, 0, -0.05], [0, -3.69, 0], [-0.24, 0, -2.45]]}, {"site": "P2", "mean": -3.12, "tensor": [[-3.26, 0, -0.63], [0, -3.03, 0], [-0.58, 0, -3.08]]}], "infrared_active_frequencies_cm-1": [75, 83, 109, 139, 151, 173, 221, 234, 247, 253, 297, 341], "permittivity_that_each_adds": [0.09, 0.71, 1.82, 0.18, 1.14, 0.62, 1.56, 2.14, 0.28, 0.16, 0.23, 0.57], "other_optical_frequencies_cm-1": [58, 76, 98, 114, 121, 141, 210, 213, 238, 257, 285, 355], "highest_polar_longitudinal_frequency_cm-1": 379}, "structure": {"cell": {"a": 15.546, "b": 4.024, "c": 7.554, "beta": 109.68}, "sites": [["Ba", "4i", 0.1253, 0, 0.549], ["Ca", "2a", 0, 0, 0], ["Ga", "4i", 0.3331, 0, 0.0229], ["P", "4i", 0.2109, 0, 0.1758], ["P", "4i", 0.4757, 0, 0.2511]], "relaxed_in": "r²SCAN+rVV10", "starting_structure": "a calculated one from the Alexandria database"}, "ground_state": {"method": "r²SCAN+rVV10", "program": "dft", "energy_above_hull_meV_per_atom": 0, "magnetic_order": "none"}, "notes_on_the_results": {"notes": ["The least direct gap is only 0.52 eV in r²SCAN+rVV10, whose gaps are usually too narrow, so the electronic permittivity and the figures that grow with it may be too large. In our tests r²SCAN's ε∞ was 7% above measurement in GaAs, but 29% in Cu₂O, whose band edge has d states.", "Of the 9.49 that the ions add to the mean permittivity, 2.14 comes from the vibration at 234 cm⁻¹ (kinetic energy 71% P and 25% Ga), 1.82 from that at 109 cm⁻¹ (39% Ba, 31% Ga and 27% P) and 1.56 from that at 221 cm⁻¹ (60% P and 30% Ga). The lowest vibration that adds 0.1 or more is at 83 cm⁻¹ (48% Ba, 37% Ga and 12% P), and adds 0.71. The polar vibrations' mean frequency, weighted by what each adds and taken over inverse squares, is 150 cm⁻¹.", "The lowest optical vibration's kinetic energy is 99% Ba, and the highest one's 75% P and 25% Ga.", "The structure's symmetry forbids piezoelectricity.", "The remaining notes are on the crystal's structure and ground state.", "In r²SCAN+rVV10, a gap as narrow as this crystal's is often half the real one, or less."]}, "run_times": {"this_property": ["r²SCAN+rVV10 finite-difference Γ-point phonons with their ground state (9 atoms, 200 k-points): 89 s on 16 vCPUs (AMD EPYC).", "r²SCAN DFPT permittivity and Born charges with their ground state (9 atoms, 200 k-points, further k-points of its own for the field's response): 2.0 min on 16 vCPUs (AMD EPYC).", "Together these used 55 vCPU-minutes."]}}